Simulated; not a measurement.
{"formula": "SrTaO2N", "space_group": "I4/mcm", "property": "surface energy and band edges", "of": {"face": "(1 0 1)", "termination": "half a plane of SrN, with O at 0.22 Å beneath it as cut"}, "method": {"name": "r²SCAN on a slab, with HSE06 for the band edges that are marked so", "program": "dft", "known_error": "In our tests on ten faces, ionisation energies were on average 0.4 eV off in HSE06 and 0.8 in r²SCAN, and up to 1.1 and 1.7 too low (MgO), and seven faces' affinities 0.3 and 0.4 eV off on average, and up to 0.9 and 1.2; the surface energy is untested."}, "notes": ["The cut leaves half of one plane on each side, and a face that ends in a whole plane can have very different values.", "The cut breaks 21.5 Sr–O (2.61 to 3.13 Å), 7.2 Sr–N (2.81 Å), 7.2 Ta–O (2.02 Å) and 3.6 Ta–N (2.05 Å) bonds per nm², for the two new faces together.", "The slab is bare and stoichiometric. A learned potential (PET-OMat) chose its cut and starting positions, from which r²SCAN relaxed it, with its middle held. A reconstruction may have been missed.", "The values leave out spin–orbit coupling.", "The remaining notes are on the crystal's structure and ground state.", "A real form can lie above another if it is made at high pressure or temperature. DFT can also misrank two forms, as r²SCAN puts rutile above anatase, and hcp Co above bcc.", "The gap in r²SCAN is typically 20 to 30% too narrow, by our tests."], "caution": "Some of these results are doubtful; see the notes after them.", "structure": {"cell": {"a": 5.621, "c": 8.191}, "sites": [["Sr", "4b", 0, 0.5, 0.25], ["Ta", "4c", 0, 0, 0], ["O", "8h", 0.2026, 0.7026, 0], ["N", "4a", 0, 0, 0.25]], "relaxed_in": "r²SCAN", "starting_structure": "a calculated one from the Materials Project", "slab": {"atoms": 100, "thickness_A": 23.2, "surface_cell": {"a": 5.62, "b": 9.93, "gamma": 90.0}}}, "values": {"surface_energy_J_per_m2": 1.55, "ionisation_energy_eV": 4.9, "electron_affinity_eV": 3.7, "ionisation_energy_hse06_eV": 5.54, "electron_affinity_hse06_eV": 3.5, "gap_at_face_eV": 1.2, "tensile_surface_stress_averaged_over_directions_N_per_m": -1.5, "outer_atoms_move_out_from_slab_middle_A": {"Sr": 0.14, "N": -0.16}}, "ground_state": {"method": "r²SCAN", "program": "dft", "energy_above_hull_meV_per_atom": 48, "magnetic_order": "none"}, "notes_on_the_results": {"notes": ["Relaxing moves O atoms by up to 1.6 Å, so the values are of a face that has rearranged, and may no longer end as it was cut.", "The surface stress isn't converged with thickness: a thinner slab gives -1.0 N/m.", "The remaining notes are on the crystal's structure and ground state.", "The crystal lies 48 meV per atom above another structure of this formula, one from the Materials Project in space group Pmc2_1."]}, "run_times": {"this_property": ["The learned potential PET-OMat, first guess at the structure, which DFT may not use (10 atoms): 12 s on 4 vCPUs (AMD EPYC).", "The learned potential PET-OMat, screening and relaxations of candidate slabs, 5 runs (at most 128 atoms): from 45 s (1 face) to 11 min (12 faces) on 16 vCPUs, summing to 15 min.", "r²SCAN single point, 10 runs: from 9 s (10 atoms, 108 k-points) to 69 s (50 atoms, 16 k-points, cell with vacuum) on 4 vCPUs (AMD EPYC), summing to 4.7 min.", "r²SCAN single point, 8 runs: from 21 s (50 atoms, 16 k-points, cell with vacuum) to 79 s (100 atoms, 12 k-points, cell with vacuum) on 16 vCPUs (AMD EPYC), summing to 5.6 min.", "r²SCAN relaxation in a fixed cell, 6 runs (cell with vacuum): from 16 s (30 atoms, 9 k-points, 8 steps) to 1.8 min (100 atoms, 6 k-points, 8 steps) on 16 vCPUs (AMD EPYC), summing to 4.5 min.", "r²SCAN single point with band energies, 3 runs (cell with vacuum): from 45 s (60 atoms, 12 k-points, bands at 22 k-points) to 4.2 min (100 atoms, 12 k-points, bands at 18 k-points) on 16 vCPUs (AMD EPYC), summing to 5.7 min.", "r²SCAN single point with band energies, 2 runs (10 atoms, bands at 1 k-point): 6 s (75 k-points) and 7 s (5×5×5 k-mesh) on 4 vCPUs (AMD EPYC).", "HSE06 single point with band energies (10 atoms, 5×5×5 k-mesh, bands at 4 k-points): 26 s on 16 vCPUs (AMD EPYC).", "HSE06 single point, 3 runs (cell with vacuum): from 3.1 min (30 atoms, 9 k-points) to 2.1 h (60 atoms, 6 k-points) on 16 vCPUs, summing to 2.3 h.", "Together these used 45 vCPU-hours.", "These runs were for 4 cuts of its faces together."]}}